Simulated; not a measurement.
{"formula": "LaAg2GaSn", "space_group": "P4/nmm", "property": "electric field gradients and quadrupole couplings", "method": {"name": "r²SCAN", "program": "dft", "known_error": "In our tests on 74 crystals, 83 quadrupole couplings of various elements lay typically 10% from the measured ones, and within 25% four times in five, though small ones can be far off."}, "notes": ["The gradients are for atoms at rest. Vzz is the tensor's principal value of largest size. A coupling is the size of eQVzz/h, for the isotope's tabulated quadrupole moment Q (Stone, IAEA, INDC(NDS)-0833, 2021). A site's number counts its element's sites in the structure's order.", "Spin–orbit coupling is left out, which can move the gradients at and beside Sn. In our tests it moved some heavy elements' by next to nothing, and Bi's in Bi₂Se₃ by over half."], "caution": "Some of these results are doubtful; see the notes after them.", "values": {"sites": {"La": {"Vzz_1e21_V_per_m2": 5.15, "asymmetry": 0.0, "isotope": "139La", "quadrupole_coupling_size_MHz": 25.6, "highest_NQR_line_MHz": 5.49}, "Ag1": {"Vzz_1e21_V_per_m2": -2.76, "asymmetry": 0.0}, "Ag2": {"Vzz_1e21_V_per_m2": 0.55, "asymmetry": 0.0}, "Ga": {"Vzz_1e21_V_per_m2": -4.99, "asymmetry": 0.0, "Vzz_axis": "along c", "isotope": "69Ga", "quadrupole_coupling_size_MHz": 20.6, "highest_NQR_line_MHz": 10.3}, "Sn": {"Vzz_1e21_V_per_m2": 5.51, "asymmetry": 0.0}}}, "structure": {"origin_choice": 2, "cell": {"a": 4.546, "c": 11.064}, "sites": [["La", "2c", 0.25, 0.25, 0.2614], ["Ag", "2a", 0.75, 0.25, 0], ["Ag", "2c", 0.25, 0.25, 0.6147], ["Ga", "2b", 0.75, 0.25, 0.5], ["Sn", "2c", 0.25, 0.25, 0.8556]], "relaxed_in": "r²SCAN", "starting_structure": "a calculated one from the Open Quantum Materials Database"}, "ground_state": {"method": "r²SCAN", "program": "dft", "energy_above_hull_meV_per_atom": 49, "magnetic_order": "none"}, "notes_on_the_results": {"notes": ["By Löwdin's projections, Ga's p orbital along the axis of Vzz holds 0.93 electrons, and the two across it 0.75 each on average. These counts move charge from anions to cations, so they compare only between sites with like neighbours, and to about 0.03 electron. In our tests an imbalance of under 0.2 electron followed the gradient poorly.", "At La, Ag1, Ag2 and Sn, a coarser mesh of k-points may change the gradient by up to a quarter, or by 0.04 × 10²¹ V/m² where it is small."]}, "run_times": {"this_property": ["r²SCAN single point with electric field gradients (10 atoms, 1,620 k-points): 24 s on 16 vCPUs (AMD EPYC).", "r²SCAN single point with electric field gradients (10 atoms, 784 k-points): 46 s on 4 vCPUs (AMD EPYC).", "r²SCAN single point (10 atoms, 384 k-points): 40 s on 4 vCPUs (AMD EPYC).", "Together these used 12 vCPU-minutes."]}}